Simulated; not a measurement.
{"formula": "SrCo2F6", "space_group": "P-31m", "property": "dielectric response", "method": {"name": "r²SCAN+U (U = 2.3 eV on Co) finite displacements for the vibrations and the Born charges, by forces and Berry phases, and HSE06 perturbation theory for the electronic permittivity, at 0 K, in its magnetic order", "program": "dft", "known_error": "In our tests of this method on magnetic insulators in which HSE06 gave a value, most of them with a U, the electronic permittivity was typically 5% from the measured one (12 crystals, whose mean errors reached 10%), and the static one typically 7% (15, many measured at room temperature, whose mean errors reached 21%)."}, "notes": ["Perturbation theory here doesn't take r²SCAN with spin, so the electronic permittivity is HSE06's, on the same structure.", "The indices and the reflectance, at normal incidence, hold well below the gap and above the vibrations, and the polarisability is by Clausius and Mossotti's relation. A single permittivity is a mean over directions, and the single index and the reflectance follow from the mean electronic permittivity. The principal indices are listed lowest first, and the birefringence is their spread.", "Tensors have x along a and y in the plane of a and b, and a Born tensor is that of the atom at its site's listed position, with a row for each direction of the field.", "The listed frequencies are harmonic, at Γ and transverse, with each degenerate set given once. Stability away from Γ wasn't calculated.", "The remaining notes are on the crystal's structure and ground state.", "In our tests on five chlorides and bromides, the gap in r²SCAN with a U was up to 1.5 eV too narrow. We have tested no fluoride, whose gap may be several eV too narrow.", "r²SCAN+U can choose the wrong magnetic order, or give one to a crystal that really has none."], "caution": "The crystal's structure or ground state is in some doubt; see the notes after the results.", "structure": {"cell": {"a": 5.37, "c": 5.166}, "sites": [["Sr", "1a", 0, 0, 0], ["Co", "2d", "1/3", "2/3", 0.5], ["F", "6k", 0.358, 0, 0.2881]], "relaxed_in": "r²SCAN+U (U = 2.3 eV on Co)", "starting_structure": "a calculated one from the Alexandria database"}, "values": {"static_permittivity": 6.43, "electronic_permittivity": 2.15, "ionic_permittivity": 4.28, "refractive_index": 1.47, "principal_refractive_indices": [1.444, 1.478, 1.478], "birefringence": 0.034, "reflectance_below_the_gap": 0.036, "electronic_polarisability_Å3_per_formula_unit": 8.54, "static_permittivity_tensor": [[5.8, 0, 0], [0, 5.8, 0], [0, 0, 7.71]], "electronic_permittivity_tensor": [[2.18, 0, 0], [0, 2.18, 0], [0, 0, 2.08]], "born_charges_e": [{"site": "Sr", "mean": 2.5, "tensor": [[2.38, 0, 0], [0, 2.38, 0], [0, 0, 2.74]]}, {"site": "Co", "mean": 2.09, "tensor": [[2.24, 0, 0], [0, 2.24, 0], [0, 0, 1.81]]}, {"site": "F", "mean": -1.11, "tensor": [[-1.01, 0, -0.35], [0, -1.27, 0], [-0.38, 0, -1.06]]}], "infrared_active_frequencies_cm-1": [91, 138, 187, 229, 313, 356, 357], "permittivity_that_each_adds": [1.35, 1.19, 0.07, 0.02, 0.02, 0.5, 1.13], "other_optical_frequencies_cm-1": [123, 124, 219, 246, 271, 339, 407, 408, 455], "highest_polar_longitudinal_frequency_cm-1": 486}, "ground_state": {"method": "r²SCAN+U", "program": "dft", "energy_above_hull_meV_per_atom": 27, "magnetic_order": "ferromagnetic", "kind_of_order_is_decided_in_this_method": false}, "notes_on_the_results": {"notes": ["Of the 4.28 that the ions add to the mean permittivity, 1.35 comes from the vibration at 91 cm⁻¹ (kinetic energy 68% F and 32% Sr), 1.19 from that at 138 cm⁻¹ (58% Sr and 36% F) and 1.13 from that at 357 cm⁻¹ (67% F and 32% Co). The polar vibrations' mean frequency, weighted by what each adds and taken over inverse squares, is 133 cm⁻¹.", "The lowest optical vibration's kinetic energy is 68% F and 32% Sr, and the highest one's 100% F.", "The structure's symmetry forbids piezoelectricity.", "For comparison, the crystal was relaxed again and calculated wholly in PBEsol, with a U of 3.32 eV on Co. Its volume there is 0.9% smaller. Its gap on the k-mesh is then 3.35 eV. That gives a mean electronic permittivity of 2.38 and a static one of 6.83, with the lowest vibration at 94 cm⁻¹. That relaxation, and any run in PBEsol with phonons or Berry phases, count in this record's times, but not in its values.", "The remaining notes are on the crystal's structure and ground state.", "The magnetic order is undecided, since the lowest states are too close to rank with confidence."]}, "run_times": {"this_property": ["r²SCAN+U finite-difference Γ-point phonons with their ground state (9 atoms, 81 k-points, spin-polarised): 62 s on 16 vCPUs (AMD EPYC).", "r²SCAN+U single point with Berry-phase polarisation, 7 runs (9 atoms, 5×5×5 k-mesh, spin-polarised): 13 to 53 s each on 4 vCPUs (AMD EPYC), summing to 3.9 min.", "HSE06 single point (9 atoms, 3×3×3 k-mesh, spin-polarised): 23 s on 16 vCPUs (AMD EPYC).", "HSE06 DFPT permittivity and Born charges with their ground state (9 atoms, 3×3×3 k-mesh, further k-points of its own for the field's response, spin-polarised): 88 s on 16 vCPUs (AMD EPYC).", "PBEsol+U single point, 5 runs (9 atoms, spin-polarised): from 6 s (81 k-points) to 13 s (7×7×7 k-mesh) on 4 vCPUs (AMD EPYC), summing to 43 s.", "PBEsol+U search for the lowest filling of the orbitals, 2 runs (9 atoms, 3×3×3 k-mesh, spin-polarised, light settings): 4 to 12 s each on 4 vCPUs (AMD EPYC).", "PBEsol+U relaxation (9 atoms, 81 k-points, spin-polarised, 6 steps): 13 s on 4 vCPUs (AMD EPYC).", "PBEsol+U single point with band energies, 2 runs (9 atoms, 7×7×7 k-mesh, spin-polarised): 13 s (bands at 3 k-points) and 22 s (bands at 66 k-points) on 4 vCPUs (AMD EPYC).", "PBEsol+U DFPT Γ-point phonons, permittivity and Born charges with their ground state (9 atoms, 81 k-points, spin-polarised): 1.9 min on 16 vCPUs (AMD EPYC).", "Together these used 99 vCPU-minutes."]}}